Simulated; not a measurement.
{"formula": "ZnMnS2", "space_group": "P3m1", "property": "lattice thermal conductivity", "of": {"temperature_K": 600}, "method": {"name": "the phonons' Boltzmann equation with three-phonon, four-phonon and isotope scattering but none by spins, and wave-like tunnelling between branches, on forces from r²SCAN", "program": "The DFT code, phono3py 4.13 and FourPhonon 1.3, with our own scripts for the force constants", "known_error": "In our tests near 300 K, some in PBEsol, crystals that were too anharmonic for this method or had imaginary modes came out at 0.3 to 4 times the measured value."}, "notes": ["The crystal is taken as perfectly ordered, and any mixing of its elements on one kind of site, as in a solid solution, would usually lower the conductivity, and greatly if their masses differ widely.", "An element's sites are numbered in the order in which the structure lists them.", "Wavevectors q are in the reciprocal axes of the conventional cell.", "The remaining notes are on the crystal's structure and ground state.", "r²SCAN can choose the wrong magnetic order, or give one to a crystal that really has none."], "caution": "Some of these results are doubtful; see the notes after them.", "values": {"conductivity_W_per_m_K": null}, "structure": {"cell": {"a": 3.851, "c": 6.393}, "sites": [["Zn", "1a", 0, 0, 0], ["Mn", "1b", "1/3", "2/3", 0.4988], ["S", "1a", 0, 0, 0.6338], ["S", "1b", "1/3", "2/3", 0.1204]], "relaxed_in": "r²SCAN", "starting_structure": "a calculated one from the Materials Project"}, "ground_state": {"method": "r²SCAN", "program": "dft", "energy_above_hull_meV_per_atom": 17, "magnetic_order": "antiferromagnetic"}, "notes_on_the_results": {"notes": ["The conductivity isn't settled, since in displacements as large as thermal motion's at 600 K the cubic forces are 31.3% of the harmonic ones, and we trust force constants of the lattice at rest only up to 30%. Its phonons' widths are on average 4.1% of their frequencies. The fitted force constants give no imaginary phonon.", "The solution itself came to 7.80 W/(m K), as a mean over directions. That and the figures below may be far off, and count as no values. In our tests, crystals that were too anharmonic mostly came out at 0.4 to 0.9 times their measured conductivities, but CuI at 4 times. The force constants were fitted to the forces in 54 randomly displaced supercells, with Born charges found by perturbation theory with PBEsol+U, on the crystal as relaxed in that, with a U of 3.9 eV on Mn.", "By direction, the solution came to 7.87 W/(m K) in the plane of a and b, and 7.65 along c.", "The forces are those of the antiferromagnetic state that was calculated, at 0 K. Its spins then have less symmetry than the crystal, so the fit averages the force constants over their domains, and misses the harmonic forces by 2.9%. Heat that the spins carry is left out, and so is their scattering of phonons. That scattering would lower the lattice's part, above all where the spins are disordered. In our test at 300 K, MnF₂, MnO and MnTe, and NiO and Fe₂O₃ with a U, came out at 0.7 to 1.4 times their measured conductivities, but Cr₂O₃ at 3.4 times.", "The heat capacity is 1.97 MJ/(m³ K). In displacements as large as classical thermal motion's, the cubic forces are 31% of the harmonic ones. The strongest bonds set that figure, which says little of a loosely held atom. Over all the modes, most of which carry little heat, the phonons' widths are on average 4.1% of their frequencies. Four-phonon collisions make 35% of the scattering of those that carry the heat.", "Half of the heat is carried by phonons below 52 cm⁻¹, and nine tenths below 105, in a spectrum that reaches 341 and whose widest gap runs from 203 to 262. Half is carried by free paths of over 78 nm, in modes that hold 1.1% of the heat capacity. Half is carried by phonons that are faster than 2.4 km/s, and half by those that live longer than 32 ps. These medians follow whichever modes still carry the heat, so more scattering can raise them.", "By frequency, in steps of 20 cm⁻¹ from zero, the shares of the heat are 9, 27, 29, 17, 7, 4 and 3%, with 4% above 140. By branch, counted from the lowest at each wavevector, the first 6 carry 29, 30, 23, 6, 11 and 1%, and the other 6 together 0%.", "These are the 8 modes with the largest shares of the heat on this mesh of 3,971 wavevectors, each with its number of equivalent wavevectors, its frequency, speed and lifetime, and their joint share: branch 3 at q = (1/19, 0, 0), ×6, 26 cm⁻¹, 5.0 km/s, 63 ps, 2.9%; branch 3 at q = (1/19, 0, 1/11), ×6, 36 cm⁻¹, 5.1 km/s, 69 ps, 2.7%; branch 2 at q = (1/19, 0, 0), ×6, 14 cm⁻¹, 2.5 km/s, 220 ps, 2.6%; branch 3 at q = (0, 1/19, 1/11), ×6, 37 cm⁻¹, 5.1 km/s, 63 ps, 2.5%; branch 3 at q = (1/19, 1/19, 1/11), ×12, 52 cm⁻¹, 4.9 km/s, 40 ps, 2.4%; branch 1 at q = (1/19, 0, 0), ×6, 13 cm⁻¹, 2.4 km/s, 210 ps, 2.3%; branch 3 at q = (1/19, 1/19, 0), ×6, 45 cm⁻¹, 4.8 km/s, 44 ps, 1.4%; branch 3 at q = (1/19, 0, 2/11), ×6, 58 cm⁻¹, 5.3 km/s, 36 ps, 1.2%. The modes nearest Γ also stand for the longer waves that the mesh misses, so their shares, and those of the lowest frequencies, depend on the mesh. The four-phonon rates are sampled at random, so the lifetime and share of a mode that is scattered mostly that way can be far off.", "It would be 70% higher without four-phonon scattering, 1% higher with one isotope of each element, and the same by relaxation times. Tunnelling between modes gives 2% of it, or 0.14 W/(m K), which is left out of the shares of the heat above. Our own correction for the longest sound waves, which phono3py's mesh samples poorly, gives 9% of the conductivity. In grains of 100 nm, whose walls scatter every phonon, it is 4.40 W/(m K), or 56% as much. That includes 0.14 W/(m K) of tunnelling, which was calculated again with the walls' scattering added to the modes' widths. Of the heat in those grains, tunnelling aside, half is carried below 63 cm⁻¹ and nine tenths below 128, and the lowest three branches carry 72%. With tunnelling, the conductivity within such a grain is 4.52 W/(m K) along a, 4.52 along b and 4.15 along c.", "By the fitted force constants, the lowest optical mode at Γ is 67 cm⁻¹, moving the atoms mostly perpendicular to c, with 36% of its kinetic energy on Mn, 35% on Zn and 29% on S (17% on S1 and 12% on S2); and the lowest mode of the waves that double the cell, at A, is 47 cm⁻¹, moving the atoms mostly perpendicular to c, with 48% of its kinetic energy on Zn, 31% on S (19% on S2 and 12% on S1) and 21% on Mn. A mode can be low because its atoms are heavy, so these shares needn't show which atom is held most loosely.", "At 600 K its phonons are strongly damped. Heat then also shifts their frequencies, which is left out, and can change the value by a third or more.", "A separate calculation of its harmonic spectrum, by frozen waves, found no imaginary mode at its own wavevectors.", "The remaining notes are on the crystal's structure and ground state.", "A non-collinear magnetic order, of which none was calculated, is likely to be lower.", "In its magnetic order, a distortion strains the crystal by up to 0.2% and shifts atoms by up to 0.02 Å, which is averaged out in the structure that is given.", "Without a U, the gap in r²SCAN of a compound with moments on an open d shell can be several times too narrow."]}, "run_times": {"this_property": ["Drawing of randomly displaced supercells: 2 s on 4 vCPUs (AMD EPYC).", "r²SCAN single point, 58 runs (spin-polarised): from 16 s (64 atoms, 4 k-points) to 67 s (80 atoms, 9 k-points) on 16 vCPUs (AMD EPYC), summing to 31 min.", "PBEsol+U single point (16 atoms, 36 k-points, spin-polarised): 15 s on 4 vCPUs (AMD EPYC).", "PBEsol+U single point (16 atoms, 108 k-points, spin-polarised): 15 s on 16 vCPUs (AMD EPYC).", "PBEsol+U relaxation (16 atoms, 36 k-points, spin-polarised, 5 steps): 9 s on 16 vCPUs (AMD EPYC).", "PBEsol+U single point with band energies, 3 runs (16 atoms, 108 k-points, spin-polarised): from 10 s (bands at 5 k-points) to 28 s (bands at 73 k-points) on 16 vCPUs (AMD EPYC), summing to 54 s.", "PBEsol+U DFPT permittivity and Born charges with their ground state (16 atoms, 48 k-points, further k-points of its own for the field's response, spin-polarised): 58 s on 16 vCPUs (AMD EPYC).", "phono3py and FourPhonon, phonon Boltzmann transport with three-phonon scattering and randomly sampled four-phonon processes, after a fit of force constants to given forces (4 atoms, 3,971 three-phonon q-points): 4.2 min on 16 vCPUs (AMD EPYC).", "Together these used 9.9 vCPU-hours."]}}